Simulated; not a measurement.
{"formula": "Sc2ZnN", "space_group": "Cmcm", "property": "orbital make-up of the electronic states", "method": {"name": "r²SCAN, with Löwdin's projections of the states", "program": "our DFT code", "known_error": "In our tests on 61 crystals, our DFT code and VASP agreed within 0.05 eV on a centre and 1 point on a share nine times in ten, but another choice of orbitals often changes a share by 10 to 60% of itself, and typically moves a centre by 0.1 eV, or by 0.3 for an early metal's d and 0.7 for a metal's p."}, "notes": ["Our DFT code projects the states on free atoms' orbitals, made orthogonal by Löwdin's method, and our own script averages over energy, so counts and shares are approximate.", "A shell's centre is the mean energy of the middle 80% of its filled states, over all its element's atoms, and its marks are the means around their 10% and 90% points. Its count includes its share of the bonds, so a formally empty shell has one too.", "What a shell has below the lowest energy that is counted, as in the 2s bands of N, O and F, is left out, so its count can be short.", "In our tests against measurement (in arXiv:1505.05245 and arXiv:2007.11150), r²SCAN put the d states of Zn and Cd 1.6 to 3.2 eV too high.", "Energies are from the Fermi level, and states are counted down to −12 eV, or −17 for Zn 3d. A shell may have gaps between its marks, so its centre is a mean and needn't be a level. Weight in a distant band can pull a mark far out, and the centre too.", "Densities of states are of both spins, and are converged to about 5%, except beside narrow peaks and in dips. Those at the Fermi level are averaged over about 0.1 eV, so beside a steep edge they take in its tail.", "The rest of the states lies in shells that aren't named, such as most elements' outer s, or in no orbital, as between the atoms. Most metals' empty p shells aren't projected on, so their neighbours' counts and shares take in part of that weight.", "The d shell of Sc is wide enough to take in part of the neighbours' states, so its weight in the filled states and at the Fermi level can be too high."], "values": {"filled_shells": {"Sc 3d": {"electrons_per_atom": 1.8, "centre_eV": -2.37, "lower_mark_eV": -5.1, "upper_mark_eV": -0.3}, "Zn 3d": {"electrons_per_atom": 9.9, "centre_eV": -7.19, "lower_mark_eV": -7.5, "upper_mark_eV": -6.9}, "N 2p": {"electrons_per_atom": 4.2, "centre_eV": -4.15, "lower_mark_eV": -5.3, "upper_mark_eV": -3.3}}, "states_at_the_fermi_level_per_eV_per_atom": 0.44, "mean_states_per_eV_per_atom_in_ranges_from_the_fermi_level": {"−1.5 to 0 eV": 0.45, "−0.3 to 0 eV": 0.4, "0 to 0.3 eV": 0.51, "0 to 1.5 eV": 0.48}, "shares_at_the_fermi_level_percent": {"Sc 3d": 81, "N 2p": 2, "Zn 3d": 1, "the rest": 16}, "states_at_the_fermi_level_per_eV_per_atom_of_its_element": {"Sc 3d": 0.71, "Zn 3d": 0.01, "N 2p": 0.036}}, "structure": {"cell": {"a": 3.181, "b": 17.016, "c": 4.449}, "sites": [["Sc", "4c", 0, 0.1076, 0.25], ["Sc", "4c", 0, 0.2903, 0.25], ["Zn", "4c", 0, 0.4604, 0.25], ["N", "4c", 0, 0.7007, 0.25]], "relaxed_in": "r²SCAN", "starting_structure": "a calculated one from the Alexandria database"}, "ground_state": {"method": "r²SCAN", "program": "our DFT code", "energy_above_hull_meV_per_atom": 56, "magnetic_order": "none"}, "notes_on_the_results": {"notes": ["Within 1.5 eV of the Fermi level the density of states, per eV and atom and averaged over about 0.1 eV, is highest (0.80) at −0.80 eV. It stays above half of that from −1.08 to −0.63 eV. Within 1.5 eV of the Fermi level it is lowest (0.25) at the lower end of that range."]}, "run_times": {"this_property": ["Our DFT code, r²SCAN single point with density of states (8 atoms, 968 k-points, 6,615-point k-mesh for the density of states): 24 s on 16 vCPUs (AMD EPYC)."]}}